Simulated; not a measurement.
{"material": "amorphous SiO₂/largely crystalline HfO₂ with an oxide layer of 50% V and 50% Y", "family": "dipole layers between amorphous silica and largely crystalline hafnia", "design": {"dopant": "V", "codopant": "Y", "share": 50}, "added_cations_1e14_per_cm2": {"V": 3.63, "Y": 3.63}, "method": "Learned potentials made this structure. NEP89 quenched the two films, and PET-MAD relaxed them, and then, with every mass set to 25 u, melted the middle of the stack at 5000 K, held it at 3200 K for 4.5 ps, cooled it to 1400 K in 9 ps and then to 100 K, and relaxed it. r²SCAN at 500 eV (PAW, Γ point, dipole correction) then relaxed it for up to 12 steps, towards 0.12 eV/Å. Atoms tagged 0 stayed where the potentials put them, and those tagged 2 moved as one body. The undoped stacks' and crystalline oxides' values were calculated beforehand in the DFT code, with the same PAW files. A threshold shift is the vacuum step of a blank, which is the same stack with a layer of HfO₂, less this stack's.", "check_against_measurements": "This method missed its check: for six elements, differences between mean shifts were 0.32 V off, where 0.25 was allowed and predicting no change gives 0.44. That supports a large change's direction, and not its size. The other quantities are unchecked. No measured shift was compared for V. Measured with Y alone, in other stacks: −0.14 V for 0.1 nm of its oxide, and −0.22 V for 0.7 nm (Zheng et al., IEEE Transactions on Electron Devices, 2022).", "limits": "There is no silicon channel, gate metal or fixed charge, and the layer was put at the interface by hand. The potentials have no explicit long-range electrostatics. PET-MAD's energies favour large dipoles more than r²SCAN's do, so it probably exaggerates differences between layers. The slab's free faces can set its gap. The melt's height is fixed by an assumed volume for each oxide, which the added thickness mostly repeats.", "note": "This is one small glass. Its step scatters from glass to glass by 0.6 to 1.2 V, depending on the layer, so only the mean of many is a prediction. A state's shares are as the DFT code divides it among the atoms, and another division would give other shares.", "zero_of_the_shifts": "The blank only adds HfO₂ to HfO₂, which should shift nothing, yet its vacuum step lies 0.26 ± 0.05 V from that of the stack with no layer, for an unknown cause. So the zero of these shifts is unsure by about that much, and those from the blank were mostly more negative than the measured ones. This layer's mean shift is negative from the blank and positive from the stack with no layer, so the calculation doesn't show which way it moves a threshold.", "threshold_shift_of_all_cells_V": {"mean": -0.261, "standard_error": 0.068, "cells": 127, "mean_from_the_stack_with_no_layer": 0.007}, "r2SCAN": {"vacuum_step_hafnia_less_silica_eV": -0.662, "slab_gap_eV": 2.267, "highest_filled_state_shares": {"O": 0.95, "Si": 0.0, "Hf": 0.05, "V": 0.0, "Y": 0.0}, "lowest_empty_state_shares": {"O": 0.27, "Si": 0.01, "Hf": 0.0, "V": 0.71, "Y": 0.01}, "threshold_shift_V": -0.983, "largest_force_left_eV_per_angstrom": 0.078, "dopants": {"V": {"effective_coordination_number": 3.78, "oxygen_bond_angstrom": 1.703, "share_of_its_oxygens_on_Si": 0.25, "share_of_its_oxygens_on_Hf": 0.5}, "Y": {"effective_coordination_number": 5.08, "oxygen_bond_angstrom": 2.249, "share_of_its_oxygens_on_Si": 0.47, "share_of_its_oxygens_on_Hf": 0.42}}, "Si_O_Si_bridges": 42, "oxygens_on_one_Si": 12, "O_O_bonds": 0}, "structure_from_the_learned_potentials": {"cell_angstrom": [10.5, 10.5, 29.0], "elements": "O Si Si O O Si Si O O Si O O Si O O O O O Si O O O O O O O O O Si O O Si O O O Si Si O O O Si O O O Si O O Si O O Si Si Si O Si O O O O Si O O Si Si Si O Si Si O O O O O O Hf O Hf Hf O O O O Hf Hf O Hf O O O O O O Hf Hf O O Hf Hf O O Hf O O Hf Hf O O O O Hf Hf O O Hf O O Hf O O O O O Hf O O Hf O Hf O Hf O O O O Hf O O O Hf O O O O Hf O O V Y O O O V Y V Y O O O O O V O Y O O O O O", "tags": "011101000001011010001111010101010000000011110111101000111001010111011001112211222121221112221211221122122221111211211122121212111222221211221121111111111111111111111111", "positions_angstrom": [[0.079, 10.281, 7.383], [8.856, 4.354, 14.706], [6.301, 6.374, 9.963], [0.696, 3.554, 9.508], [1.404, 2.57, 7.179], [7.002, 3.595, 8.759], [5.028, 10.358, 6.747], [2.867, 2.865, 5.069], [10.083, 4.404, 7.403], [9.795, 4.608, 5.791], [2.537, 8.238, 8.151], [7.92, 6.905, 10.096], [1.362, 2.436, 5.558], [9.36, 8.545, 11.498], [5.704, 1.65, 12.343], [9.0, 10.304, 5.224], [5.591, 7.625, 9.171], [5.268, 10.115, 8.326], [1.043, 3.939, 7.979], [8.203, 4.44, 5.44], [8.608, 9.272, 9.053], [5.901, 6.295, 11.492], [10.303, 4.202, 15.515], [0.648, 9.061, 9.752], [4.459, 1.349, 6.444], [10.041, 1.099, 9.508], [0.972, 0.906, 5.167], [4.013, 9.352, 10.5], [0.024, 10.211, 5.745], [2.116, 4.597, 11.5], [4.045, 9.175, 6.214], [5.875, 2.886, 11.207], [6.815, 3.069, 7.223], [0.403, 8.743, 5.224], [2.076, 5.134, 7.584], [9.358, 0.05, 8.435], [3.682, 5.298, 7.806], [0.218, 3.483, 5.031], [10.279, 6.094, 5.341], [7.656, 1.917, 5.104], [2.583, 5.835, 10.555], [1.733, 8.859, 12.024], [8.444, 3.795, 9.374], [4.317, 3.372, 11.169], [0.621, 7.326, 5.964], [3.679, 5.429, 9.43], [6.957, 3.907, 11.796], [5.373, 9.153, 9.631], [6.7, 9.314, 10.739], [2.228, 7.192, 5.754], [0.327, 9.326, 11.355], [4.264, 2.882, 5.915], [7.805, 0.562, 5.969], [8.265, 0.832, 7.514], [0.371, 2.181, 10.401], [6.219, 2.462, 9.688], [6.257, 5.079, 8.976], [6.435, 10.212, 5.965], [4.238, 3.925, 7.172], [3.268, 8.512, 11.694], [4.31, 6.599, 7.052], [1.268, 6.536, 9.854], [3.308, 7.849, 6.762], [2.8, 3.118, 11.678], [1.124, 7.818, 8.819], [9.997, 2.708, 11.695], [7.058, 3.302, 5.652], [8.168, 8.497, 10.397], [3.287, 6.93, 11.477], [5.545, 3.432, 5.035], [0.199, 7.421, 7.549], [8.786, 5.363, 13.414], [2.049, 2.269, 19.444], [8.299, 10.473, 16.594], [4.272, 3.737, 22.443], [0.39, 3.74, 23.918], [5.602, 8.782, 19.627], [1.131, 8.874, 16.288], [5.688, 5.492, 21.961], [3.158, 5.487, 22.156], [2.832, 0.236, 23.966], [1.316, 7.501, 19.77], [6.936, 1.986, 23.544], [0.141, 5.65, 19.78], [8.409, 5.488, 22.156], [6.937, 8.986, 23.544], [6.604, 7.058, 18.972], [4.607, 2.115, 18.092], [1.971, 7.244, 17.032], [8.081, 7.236, 23.968], [5.641, 3.74, 23.916], [5.685, 1.99, 21.958], [2.923, 7.005, 18.657], [1.687, 8.985, 23.545], [6.076, 10.178, 18.041], [9.857, 3.788, 20.316], [1.686, 5.486, 23.546], [4.273, 7.238, 22.445], [8.051, 9.301, 19.317], [7.612, 1.55, 19.067], [1.686, 1.986, 23.544], [0.391, 0.24, 23.917], [4.413, 7.213, 20.356], [9.524, 3.737, 22.444], [9.523, 7.239, 22.444], [0.39, 7.242, 23.92], [0.436, 1.991, 21.96], [8.568, 2.886, 14.093], [9.992, 0.302, 20.31], [7.812, 5.859, 17.562], [5.622, 5.468, 19.79], [3.159, 8.986, 22.156], [1.916, 5.057, 19.11], [3.173, 3.585, 18.47], [8.082, 0.236, 23.966], [10.334, 2.31, 17.657], [9.639, 1.364, 13.44], [4.562, 3.632, 20.265], [2.831, 7.234, 23.968], [3.158, 1.989, 22.155], [2.528, 8.206, 14.769], [8.408, 8.988, 22.156], [8.342, 8.878, 15.227], [2.832, 3.736, 23.969], [7.893, 7.554, 16.546], [9.522, 0.238, 22.443], [4.89, 0.226, 20.299], [0.17, 2.083, 19.722], [6.935, 4.424, 18.83], [4.272, 0.238, 22.443], [5.64, 0.242, 23.917], [0.438, 5.492, 21.961], [8.409, 1.988, 22.154], [5.64, 7.24, 23.919], [10.239, 8.856, 19.757], [0.437, 8.99, 21.96], [4.044, 8.741, 18.357], [5.117, 9.249, 15.391], [6.937, 5.486, 23.545], [5.687, 8.99, 21.961], [9.371, 7.166, 20.391], [4.262, 5.407, 18.287], [8.082, 3.736, 23.968], [5.72, 1.937, 19.741], [0.054, 0.263, 11.97], [0.428, 1.632, 14.954], [7.729, 0.032, 18.194], [4.18, 0.185, 16.917], [4.29, 8.832, 12.911], [4.897, 1.271, 14.906], [2.988, 2.622, 13.228], [4.696, 2.426, 13.736], [8.938, 4.592, 11.25], [4.147, 8.078, 14.594], [6.508, 5.893, 13.527], [9.627, 5.659, 18.109], [2.196, 3.205, 16.664], [4.712, 6.518, 14.675], [10.22, 8.81, 14.88], [7.109, 8.114, 13.762], [0.6, 2.798, 16.224], [5.366, 3.848, 14.123], [6.194, 10.006, 13.191], [2.178, 10.477, 16.526], [10.487, 9.163, 17.89], [1.934, 1.964, 10.918], [8.161, 0.116, 13.798], [7.72, 4.901, 15.728]]}, "structure_after_r2SCAN": {"cell_angstrom": [10.5, 10.5, 29.0], "elements": "O Si Si O O Si Si O O Si O O Si O O O O O Si O O O O O O O O O Si O O Si O O O Si Si O O O Si O O O Si O O Si O O Si Si Si O Si O O O O Si O O Si Si Si O Si Si O O O O O O Hf O Hf Hf O O O O Hf Hf O Hf O O O O O O Hf Hf O O Hf Hf O O Hf O O Hf Hf O O O O Hf Hf O O Hf O O Hf O O O O O Hf O O Hf O Hf O Hf O O O O Hf O O O Hf O O O O Hf O O V Y O O O V Y V Y O O O O O V O Y O O O O O", "tags": "011101000001011010001111010101010000000011110111101000111001010111011001112211222121221112221211221122122221111211211122121212111222221211221121111111111111111111111111", "positions_angstrom": [[0.079, 10.281, 7.383], [8.901, 4.313, 14.646], [6.31, 6.364, 9.953], [0.699, 3.543, 9.501], [1.404, 2.57, 7.179], [7.004, 3.587, 8.757], [5.028, 10.358, 6.747], [2.867, 2.865, 5.069], [10.083, 4.404, 7.403], [9.795, 4.608, 5.791], [2.537, 8.238, 8.151], [7.92, 6.908, 10.072], [1.362, 2.436, 5.558], [9.368, 8.538, 11.483], [5.698, 1.627, 12.322], [9.0, 10.304, 5.224], [5.589, 7.613, 9.161], [5.268, 10.115, 8.326], [1.043, 3.939, 7.979], [8.203, 4.44, 5.44], [8.616, 9.268, 9.045], [5.905, 6.271, 11.475], [10.343, 4.154, 15.448], [0.653, 9.05, 9.741], [4.459, 1.349, 6.444], [10.036, 1.103, 9.493], [0.972, 0.906, 5.167], [4.005, 9.34, 10.47], [0.024, 10.211, 5.745], [2.126, 4.577, 11.481], [4.045, 9.175, 6.214], [5.887, 2.873, 11.202], [6.815, 3.069, 7.223], [0.403, 8.743, 5.224], [2.076, 5.134, 7.584], [9.358, 0.05, 8.435], [3.682, 5.298, 7.806], [0.218, 3.483, 5.031], [10.279, 6.094, 5.341], [7.656, 1.917, 5.104], [2.584, 5.825, 10.549], [1.748, 8.866, 12.012], [8.452, 3.779, 9.356], [4.334, 3.363, 11.142], [0.621, 7.326, 5.964], [3.685, 5.425, 9.426], [6.982, 3.886, 11.775], [5.375, 9.139, 9.619], [6.701, 9.31, 10.718], [2.228, 7.192, 5.754], [0.339, 9.309, 11.341], [4.264, 2.882, 5.915], [7.805, 0.562, 5.969], [8.265, 0.832, 7.514], [0.397, 2.153, 10.39], [6.229, 2.45, 9.679], [6.267, 5.074, 8.959], [6.435, 10.212, 5.965], [4.238, 3.925, 7.172], [3.275, 8.503, 11.672], [4.31, 6.599, 7.052], [1.268, 6.524, 9.847], [3.308, 7.849, 6.762], [2.82, 3.101, 11.648], [1.128, 7.808, 8.817], [10.032, 2.698, 11.677], [7.058, 3.302, 5.652], [8.17, 8.492, 10.388], [3.282, 6.92, 11.469], [5.545, 3.432, 5.035], [0.199, 7.421, 7.549], [8.849, 5.334, 13.362], [2.089, 2.161, 19.346], [8.358, 10.409, 16.518], [4.308, 3.618, 22.335], [0.426, 3.621, 23.809], [5.624, 8.67, 19.527], [1.151, 8.744, 16.191], [5.723, 5.373, 21.852], [3.194, 5.368, 22.047], [2.868, 0.117, 23.858], [1.346, 7.383, 19.658], [6.972, 1.867, 23.435], [0.169, 5.531, 19.672], [8.445, 5.368, 22.047], [6.972, 8.866, 23.435], [6.627, 6.966, 18.854], [4.642, 2.012, 17.995], [2.009, 7.121, 16.921], [8.117, 7.116, 23.859], [5.677, 3.621, 23.807], [5.721, 1.871, 21.85], [2.948, 6.884, 18.55], [1.723, 8.865, 23.437], [6.114, 10.061, 17.934], [9.89, 3.673, 20.204], [1.722, 5.367, 23.438], [4.309, 7.118, 22.336], [8.078, 9.193, 19.235], [7.631, 1.44, 18.983], [1.722, 1.867, 23.435], [0.427, 0.121, 23.808], [4.446, 7.095, 20.243], [9.56, 3.618, 22.335], [9.559, 7.119, 22.335], [0.426, 7.122, 23.811], [0.472, 1.872, 21.852], [8.593, 2.852, 14.034], [10.028, 0.189, 20.182], [7.842, 5.791, 17.476], [5.656, 5.36, 19.679], [3.195, 8.867, 22.047], [1.945, 4.948, 18.992], [3.212, 3.48, 18.374], [8.118, 0.116, 23.858], [10.375, 2.238, 17.559], [9.652, 1.332, 13.397], [4.59, 3.526, 20.153], [2.867, 7.115, 23.86], [3.194, 1.87, 22.046], [2.549, 8.084, 14.66], [8.444, 8.868, 22.047], [8.395, 8.826, 15.146], [2.868, 3.617, 23.861], [7.929, 7.48, 16.43], [9.558, 0.119, 22.334], [4.9, 0.112, 20.182], [0.214, 1.972, 19.636], [6.982, 4.338, 18.719], [4.308, 0.118, 22.334], [5.676, 0.122, 23.808], [0.474, 5.372, 21.853], [8.445, 1.869, 22.045], [5.676, 7.121, 23.811], [10.267, 8.733, 19.652], [0.473, 8.871, 21.851], [4.072, 8.624, 18.247], [5.127, 9.207, 15.33], [6.973, 5.367, 23.437], [5.723, 8.871, 21.852], [9.398, 7.046, 20.278], [4.3, 5.294, 18.175], [8.118, 3.617, 23.86], [5.743, 1.824, 19.648], [0.076, 0.27, 11.898], [0.452, 1.559, 14.886], [7.76, -0.075, 18.11], [4.168, 0.081, 16.89], [4.318, 8.805, 12.869], [4.887, 1.243, 14.899], [2.99, 2.593, 13.191], [4.69, 2.387, 13.725], [8.979, 4.57, 11.225], [4.175, 8.016, 14.538], [6.565, 5.861, 13.508], [9.659, 5.562, 17.994], [2.251, 3.111, 16.547], [4.751, 6.46, 14.602], [10.258, 8.723, 14.749], [7.122, 8.082, 13.687], [0.642, 2.738, 16.142], [5.377, 3.804, 14.088], [6.207, 9.982, 13.17], [2.179, 10.349, 16.451], [10.48, 9.004, 17.772], [1.969, 1.948, 10.867], [8.184, 0.075, 13.737], [7.731, 4.846, 15.633]]}, "run_times": ["melt and quench of 2 cells with the learned potential PET-MAD, 64 runs (168 atoms): 2,280 to 5,525 s each on 4 vCPUs (AMD EPYC, Intel Xeon).", "r²SCAN relaxation, 128 runs (168 atoms): 89 to 735 s each on 16 vCPUs (AMD EPYC, Intel Xeon).", "HSE06 single point, 4 runs (168 atoms): 454 to 712 s each on 16 vCPUs (AMD EPYC)."]}